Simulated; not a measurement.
{"title": "H₂O(g) → OH* + H*, at neighbouring atoms of two dimers in one row (bare Si and bare Si) on otherwise H-covered Si(001)-2×1", "sort": "dissociative adsorption", "process": "epitaxy on Si from the vapour, or its doping, pretreatment or contamination", "equation": "H₂O(g) → OH* + H*", "surface": "H-covered Si(001)-2×1: rows of dimers, eight to a cell. Each dangling bond bears H, except at the reacting site. The site is neighbouring atoms of two dimers in one row (Si and Si), which are bare. What it costs to uncover a site isn't counted. In the equation, * marks a group on the surface.", "molecules": ["water"], "series": [{"series": "dissociative adsorption, as the cover of the other sites changes (reaction: H₂O(g) → OH* + H*; crystal: Si; face: (001)-2×1; at neighbouring atoms of two dimers in one row (bare Si and bare Si))", "what_changes": "the cover of the other sites", "here": "H"}, {"series": "dissociative adsorption, as the site changes (reaction: H₂O(g) → OH* + H*; crystal: Si; face: (001)-2×1; cover of the other sites: H)", "what_changes": "the site", "here": "at neighbouring atoms of two dimers in one row (bare Si and bare Si)"}, {"series": "dissociative adsorption, as the reaction changes (crystal: Si; face: (001)-2×1; cover of the other sites: H; at neighbouring atoms of two dimers in one row (bare Si and bare Si))", "what_changes": "the reaction", "here": "H₂O(g) → OH* + H*"}], "method": {"slab": "The slab has 7 atomic layers, and was built at the bulk's r²SCAN+rVV10 lattice constants. Its lowest two layers are held, as is the underside's ending of H. The top's reconstruction and cover were chosen, and weren't tested against others. For this record DFT relaxed all but the 64 held atoms of the slab's 158 (Si₁₁₂H₄₆), in a periodic cell of 15.37 by 15.37 Å at 90° (2.36 nm²) that is 25 Å high.", "dft": "Plane-wave PAW DFT in our DFT code, with a cutoff of 540 eV (around which the plane waves fade out), the single k-point (0.25, 0.25), Gaussian smearing of 0.02 eV and a dipole correction. Each gas is one molecule in a box, at the same cutoff. Structures were converged on r²SCAN+rVV10's own forces, to 0.03 eV/Å unless a doubt says otherwise, by our optimiser, in which a learned potential only chooses the next point. Each energy is then a single point with a search for lower electronic states, magnetic ones included. The values in HSE06-D3(BJ), rev-vdW-DF2, RPBE and ωB97M-V are such single points on r²SCAN+rVV10's structures, and not those methods' own minima or saddles. RPBE has no dispersion term, so can put a state that dispersion binds, as it does a large adsorbed molecule, far too high.", "search": "Paths were searched with the potential PET-MAD (PET-MAD-S 1.6, learned from r²SCAN without spin), with D3(BJ) added. From 2 choices of reacting atoms it relaxed 100 poses with the bonds half made, tried to climb from 7 of them to saddles, and drove the bonds from 10 other starts, and found 13 paths, repeats included. 2 of the lowest paths were then tried in DFT. The record gives one that runs downhill from the gas if there is one, and otherwise the lowest, preferring those without side reactions. Each saddle has a negative curvature in DFT, and was followed down on both sides. A lower path, or another reaction altogether, may exist. Any barrier between the gas and the path's start wasn't searched for in DFT.", "zero_point_terms": "They are harmonic, from the vibrations of 12 atoms at and around the reacting bonds, with all the others held. Each is for r²SCAN+rVV10's own states, and needn't suit a method whose value is between others."}, "known_errors": ["This sort of step missed our check against measurements. Against 3 measured activation energies of hydrides' and HCl's sticking on Si(001) and Ge(001), with zero-point terms added and the lowest of our mechanisms for each, r²SCAN+rVV10 was off by 0.33 eV on average (98% of their mean size), and too low in each. On the same structures the error was 0.26 eV (77%) in HSE06-D3(BJ), 0.21 eV (62%) in rev-vdW-DF2, 0.19 eV (57%) in RPBE. An apparent activation energy of sticking is only a rough measure of the saddle's energy from the gas.", "In 94 random steps of this kind, a second search with two to four times the tries found a path more than 0.1 eV lower, or one with no barrier, in 6, where barriers averaged 1.0 eV. Six slower ones hadn't ended, and neither search can find a mechanism that wasn't among its routes.", "On our structures, mostly of non-metals, VASP's single points repeated 133 of r²SCAN+rVV10's barriers to 0.008 eV on average (1% of their mean size), and 159 reaction energies to 0.012 eV (1%). A finer k-mesh moved such values by under 0.01 eV on average (under 1%), and by 0.17 eV at most.", "Energies are electronic ones, extrapolated to no smearing, with no zero-point, thermal or entropy terms and no spin–orbit coupling. They hold for this slab and coverage, and the slab's size wasn't varied for this case."], "reacting_bonds": {"site_and_mechanism": "OH goes to a surface Si atom and H to the other", "bonds_to_form": ["O159–Si11", "H160–Si15"], "bonds_to_break": ["O159–H160"]}, "outcome": "One saddle was found on the path.", "values": [{"quantity": "barrier", "definition": "The energy of the saddle less that of the path's start.", "eV": {"r²SCAN+rVV10": 0.04, "HSE06-D3(BJ)": 0.1, "rev-vdW-DF2": 0.05, "RPBE": 0.07, "ωB97M-V": 0.16}, "agreement": "The slab's 4 methods with dispersion span 0.12 eV.", "zero_point_term_to_add_eV": {"r²SCAN+rVV10": -0.12}}, {"quantity": "saddle's energy from the gas", "definition": "The energy of the saddle less that of the reactants apart. It's negative where the saddle lies below the gas's level.", "eV": {"r²SCAN+rVV10": -0.65, "HSE06-D3(BJ)": -0.59, "rev-vdW-DF2": -0.75, "RPBE": -0.34, "ωB97M-V": -0.81}, "agreement": "The slab's 4 methods with dispersion agree on the sign, and span 0.22 eV, or 34% of r²SCAN+rVV10's value. RPBE, without dispersion, has the same sign as r²SCAN+rVV10.", "zero_point_term_to_add_eV": {"r²SCAN+rVV10": -0.04}}, {"quantity": "reverse barrier", "definition": "The energy of the saddle less that of the path's end.", "eV": {"r²SCAN+rVV10": 2.24, "HSE06-D3(BJ)": 2.19, "rev-vdW-DF2": 2.06, "RPBE": 2.13, "ωB97M-V": 2.42}, "agreement": "The slab's 4 methods with dispersion span 0.36 eV, or 16% of r²SCAN+rVV10's value.", "zero_point_term_to_add_eV": {"r²SCAN+rVV10": -0.05}}, {"quantity": "adsorption energy", "definition": "The energy of the path's start less that of the reactants apart. It's negative where the gas binds. In that state Si11–O159 formed already, though none of the step's bonds has parted. Only places near the reacting sites were searched.", "eV": {"r²SCAN+rVV10": -0.7, "HSE06-D3(BJ)": -0.69, "rev-vdW-DF2": -0.8, "RPBE": -0.42, "ωB97M-V": -0.97}, "agreement": "The slab's 4 methods with dispersion agree on the sign, and span 0.28 eV, or 40% of r²SCAN+rVV10's value. RPBE, without dispersion, has the same sign as r²SCAN+rVV10.", "zero_point_term_to_add_eV": {"r²SCAN+rVV10": 0.08}}, {"quantity": "reaction energy", "definition": "The energy of the path's end less that of the reactants apart. It's negative where the step releases energy. The product is the minimum in which this path ends, and may not be the lowest.", "eV": {"r²SCAN+rVV10": -2.9, "HSE06-D3(BJ)": -2.78, "rev-vdW-DF2": -2.81, "RPBE": -2.47, "ωB97M-V": -3.23}, "agreement": "The slab's 4 methods with dispersion agree on the sign, and span 0.45 eV, or 16% of r²SCAN+rVV10's value. RPBE, without dispersion, has the same sign as r²SCAN+rVV10.", "zero_point_term_to_add_eV": {"r²SCAN+rVV10": 0.01}}], "rate_constants": {"about": "log₁₀ of rates in s⁻¹ over one saddle at one site, by harmonic transition-state theory. Each takes its method's energies, and r²SCAN+rVV10's quantum vibrations of the atoms that the zero-point terms cover, with those under 50 cm⁻¹ raised to that. The spread is that of the methods with dispersion. It isn't the whole error, since tunnelling, other paths, anharmonic motion and the other atoms' entropy are left out. None is given where a barrier is too low for the theory, or from a molecule that the method binds by under 3kT. They haven't been checked against measurements, and aren't rates of growth or etching.", "tables": [{"of": "From the gas over the saddle. It's for a free site and an ideal gas at 1 Torr, and holds while adsorbed molecules mostly desorb again. None is given where they would mostly fill the site.", "rates": [{"celsius": 1000, "log10_per_second": {"r²SCAN+rVV10": null, "HSE06-D3(BJ)": 4.7, "rev-vdW-DF2": null, "RPBE": 3.8, "ωB97M-V": null}}]}, {"of": "From the path's start over the saddle. The molecule can desorb instead, so this doesn't rank gases by how readily they react.", "rates": [{"celsius": 400, "log10_per_second": {"r²SCAN+rVV10": null, "HSE06-D3(BJ)": null, "rev-vdW-DF2": null, "RPBE": null, "ωB97M-V": 12.2}}, {"celsius": 600, "log10_per_second": {"r²SCAN+rVV10": null, "HSE06-D3(BJ)": null, "rev-vdW-DF2": null, "RPBE": null, "ωB97M-V": 12.4}}, {"celsius": 800, "log10_per_second": {"r²SCAN+rVV10": null, "HSE06-D3(BJ)": null, "rev-vdW-DF2": null, "RPBE": null, "ωB97M-V": 12.4}}, {"celsius": 1000, "log10_per_second": {"r²SCAN+rVV10": null, "HSE06-D3(BJ)": null, "rev-vdW-DF2": null, "RPBE": null, "ωB97M-V": 12.5}}]}, {"of": "Backwards from the path's end over the saddle.", "rates": [{"celsius": 400, "log10_per_second": {"r²SCAN+rVV10": -3.9, "HSE06-D3(BJ)": -3.5, "rev-vdW-DF2": -2.5, "RPBE": -3.0, "ωB97M-V": -5.2}, "spread_in_decades": 2.7}, {"celsius": 600, "log10_per_second": {"r²SCAN+rVV10": -0.1, "HSE06-D3(BJ)": 0.2, "rev-vdW-DF2": 1.0, "RPBE": 0.6, "ωB97M-V": -1.1}, "spread_in_decades": 2.1}, {"celsius": 800, "log10_per_second": {"r²SCAN+rVV10": 2.3, "HSE06-D3(BJ)": 2.5, "rev-vdW-DF2": 3.1, "RPBE": 2.8, "ωB97M-V": 1.5}, "spread_in_decades": 1.6}, {"celsius": 1000, "log10_per_second": {"r²SCAN+rVV10": 3.9, "HSE06-D3(BJ)": 4.1, "rev-vdW-DF2": 4.6, "RPBE": 4.4, "ωB97M-V": 3.2}, "spread_in_decades": 1.4}]}]}, "notes": ["In the potential, 10 of the 13 paths that were found reached the product with no saddle."], "states": {"about": "All of these are r²SCAN+rVV10's, unless a key names another method. An atom's number is its place in the cell, and a bonded neighbour is any atom within about 1.3 times the sum of the covalent radii, which at a saddle can be a mere contact. Energies count from the surface before the step, with any arriving gas far away. An imaginary wavenumber is from DFT's curvature along a direction that the optimiser's model gave, so its size is a lower limit. Stiff vibrations are the harmonic ones above 1300 cm⁻¹, of the atoms around the reacting bonds alone. Bader's charges are left out where their basins were doubtful, and on a slab with covalent bonds between like atoms, where their signs can mislead. Löwdin's are on another scale, and are too positive by the electrons that their orbitals miss, as their mean shows. Atoms' moments are Hirshfeld's. A slab's gap and edges are those of the whole thin slab at its k-points, surface states and underside included, so they aren't the material's own. Those points omit Γ, so they can overstate even the slab's gap, and serve only to compare states. Where a molecule has no bound empty level, its LUMO is a state of its box. The dipole is the whole cell's, and is positive where its positive end is on top.", "in_order": [{"state": "the surface before the step", "is": "a minimum", "stiff_vibrations_per_cm": [2157, 2160], "bonded_neighbours_Å": {"Si11": "Si27 2.34, Si23 2.34, Si12 2.40", "Si15": "Si31 2.34, Si27 2.34, Si16 2.40"}, "loewdin_charges_e": {"Si11": 0.03, "Si15": 0.02, "mean of all atoms": 0.04}, "moments_muB": {"cell": 0.0, "Si15": -0.57, "Si11": 0.57}, "gap_eV": {"r²SCAN+rVV10": 1.24, "HSE06-D3(BJ)": 1.55}, "band_edges_from_the_vacuum_eV": {"r²SCAN+rVV10": {"highest_filled": -5.13, "lowest_empty": -3.89}, "HSE06-D3(BJ)": {"highest_filled": -5.3, "lowest_empty": -3.74}}, "dipole_e_Å": 0.19}, {"state": "the arriving gas", "is": "a molecule of H₂O", "lengths_Å": {"O159–H160": 0.96}, "stiff_vibrations_per_cm": [1642, 3812, 3915], "bonded_neighbours_Å": {"O159": "H160 0.96, H161 0.96", "H160": "O159 0.96"}, "loewdin_charges_e": {"O159": -0.73, "H160": 0.43, "mean of all atoms": 0.04}, "homo_lumo_gap_eV": {"r²SCAN+rVV10": 7.22, "HSE06-D3(BJ)": 7.97}}, {"state": "the path's start", "is": "a minimum", "energy_eV": -0.7, "lengths_Å": {"O159–Si11": 1.92, "H160–Si15": 2.44, "O159–H160": 1.02}, "stiff_vibrations_per_cm": [1587, 2137, 2155, 2691, 3725], "bonded_neighbours_Å": {"Si11": "O159 1.92, Si27 2.33, Si23 2.35, Si12 2.40", "Si15": "Si27 2.39, Si31 2.41, Si16 2.44", "O159": "H161 0.97, H160 1.02, Si11 1.92", "H160": "O159 1.02"}, "loewdin_charges_e": {"Si11": 0.4, "Si15": -0.31, "O159": -0.57, "H160": 0.38, "mean of all atoms": 0.04}, "gap_eV": {"r²SCAN+rVV10": 1.52, "HSE06-D3(BJ)": 1.93}, "dipole_e_Å": 0.42}, {"state": "the saddle", "is": "a saddle", "energy_eV": -0.65, "lengths_Å": {"O159–Si11": 1.84, "H160–Si15": 2.02, "O159–H160": 1.16}, "angles_deg": {"H160–O159–Si11": 105, "O159–H160–Si15": 152}, "imaginary_wavenumber_per_cm": 686, "stiff_vibrations_per_cm": [1436, 2141, 2156, 3734], "bonded_neighbours_Å": {"Si11": "O159 1.84, Si27 2.33, Si23 2.37, Si12 2.40", "Si15": "Si27 2.37, Si31 2.41, Si16 2.43", "O159": "H161 0.97, H160 1.16, Si11 1.84", "H160": "O159 1.16"}, "loewdin_charges_e": {"Si11": 0.44, "Si15": -0.24, "O159": -0.6, "H160": 0.27, "mean of all atoms": 0.04}, "gap_eV": {"r²SCAN+rVV10": 1.74, "HSE06-D3(BJ)": 2.16}, "dipole_e_Å": 0.38}, {"state": "the path's end", "is": "a minimum", "energy_eV": -2.9, "lengths_Å": {"O159–Si11": 1.66, "H160–Si15": 1.49, "O159–H160": 3.85}, "stiff_vibrations_per_cm": [2156, 2159, 2163, 3844], "bonded_neighbours_Å": {"Si11": "O159 1.66, Si27 2.37, Si23 2.37, Si12 2.41", "Si15": "H160 1.49, Si31 2.36, Si27 2.36, Si16 2.41", "O159": "H161 0.96, Si11 1.66", "H160": "Si15 1.49"}, "loewdin_charges_e": {"Si11": 0.63, "Si15": 0.15, "O159": -0.74, "H160": -0.04, "mean of all atoms": 0.04}, "gap_eV": {"r²SCAN+rVV10": 1.97, "HSE06-D3(BJ)": 2.42}, "dipole_e_Å": 0.19}]}, "structures": {"about": "Positions in Å of the reacting groups and the atoms that hold them, with the vacuum along +z. The slab is periodic in its plane, so two bonded atoms may be printed a cell apart. The minima and saddles are r²SCAN+rVV10's.", "the path's start": "Si11 8.45 7.80 14.72; Si12 10.84 7.72 14.95; Si15 8.29 11.42 15.27; Si16 10.71 11.51 15.01; Si23 7.75 5.75 13.81; Si27 7.85 9.76 13.62; Si31 7.80 13.32 13.86; O159 7.82 8.31 16.46; H160 7.81 9.33 16.44; H161 6.92 8.02 16.67", "the saddle": "Si11 8.44 7.85 14.79; Si12 10.84 7.73 14.95; Si15 8.32 11.36 15.19; Si16 10.73 11.49 14.99; Si23 7.75 5.78 13.85; Si27 7.87 9.73 13.54; Si31 7.79 13.32 13.88; O159 7.89 8.54 16.40; H160 7.90 9.70 16.25; H161 7.01 8.29 16.71", "the path's end": "Si11 8.41 7.69 15.01; Si12 10.82 7.69 14.99; Si15 8.40 11.53 14.99; Si16 10.81 11.53 14.99; Si23 7.79 5.77 13.77; Si27 7.79 9.60 13.77; Si31 7.80 13.45 13.77; O159 7.93 7.69 16.60; H160 7.87 11.53 16.38; H161 6.99 7.74 16.78"}, "run_times": ["relaxations with the learned potential PET-MAD and D3(BJ) (158 atoms): 51 s on 8 vCPUs (AMD EPYC).", "r²SCAN+rVV10 relaxation in our DFT code, with the learned potential PET-MAD choosing the steps, 6 runs (158 to 161 atoms): 43 to 257 s each on 16 vCPUs (AMD EPYC, Intel Xeon).", "r²SCAN+rVV10 single point in our DFT code, with a search for lower electronic states, 9 runs (158 to 161 atoms): 139 to 233 s each on 16 vCPUs (AMD EPYC).", "search for the step's paths with the learned potential PET-MAD and D3(BJ) (161 atoms): 2,085 s on 16 vCPUs (AMD EPYC).", "r²SCAN+rVV10 relaxation of a molecule in our DFT code, with the learned potential PET-MAD choosing the steps (3 atoms): 17 s on 8 vCPUs (AMD EPYC).", "r²SCAN+rVV10 single point of a molecule in our DFT code, with a search for lower electronic states (3 atoms): 13 s on 8 vCPUs (AMD EPYC).", "r²SCAN+rVV10 search for saddles and their ends in our DFT code, with the learned potential PET-MAD choosing the steps (161 atoms): 7,059 s on 16 vCPUs (AMD EPYC).", "rev-vdW-DF2 single point of a molecule in our DFT code, with a search for lower electronic states (3 atoms): 9 s on 8 vCPUs (AMD EPYC).", "RPBE single point of a molecule in our DFT code, with a search for lower electronic states (3 atoms): 5 s on 8 vCPUs (AMD EPYC).", "HSE06-D3(BJ) single point of a molecule in our DFT code, with a search for lower electronic states (3 atoms): 10 s on 8 vCPUs (AMD EPYC).", "ωB97M-V single point of a molecule in our DFT code, with a search for lower electronic states (3 atoms): 30 s on 8 vCPUs (AMD EPYC).", "rev-vdW-DF2 single point in our DFT code, with a search for lower electronic states (158 atoms): 127 s on 16 vCPUs (AMD EPYC).", "RPBE single point in our DFT code, with a search for lower electronic states (158 atoms): 95 s on 16 vCPUs (AMD EPYC).", "HSE06-D3(BJ) single point in our DFT code, with a search for lower electronic states (158 atoms): 22 s on one H200.", "ωB97M-V single point in our DFT code, with a search for lower electronic states (158 atoms): 82 s on one H200.", "rev-vdW-DF2 single points on 3 structures in our DFT code, with a search for lower electronic states (161 atoms): 194 s on 16 vCPUs (AMD EPYC).", "RPBE single points on 3 structures in our DFT code, with a search for lower electronic states (161 atoms): 218 s on 16 vCPUs (AMD EPYC).", "HSE06-D3(BJ) single points on 3 structures in our DFT code, with a search for lower electronic states (161 atoms): 69 s on one H200.", "ωB97M-V single points on 3 structures in our DFT code, with a search for lower electronic states (161 atoms): 208 s on one H200.", "r²SCAN+rVV10 force constants by finite differences in our DFT code, 4 runs (158 to 161 atoms): 941 to 2,924 s each on 16 vCPUs (AMD EPYC).", "r²SCAN+rVV10 force constants by finite differences in our DFT code (3 atoms): 33 s on 8 vCPUs (AMD EPYC)."]}